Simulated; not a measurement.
{"formula": "CaLaFeVO6", "space_group": "Pc", "property": "Bader charges", "method": {"name": "r²SCAN+U (U = 2.5 eV on Fe and 1 eV on V), with Bader's analysis of the density", "program": "our DFT code", "known_error": "In our tests on over 100 crystals, our DFT code's and VASP's mean charges of an element differed by 0.01 e in the median, and by about 0.3 e at most, in perchlorates, where our DFT code's match a calculation with all the electrons."}, "notes": ["A Bader charge is not an oxidation state: in a salt it's usually smaller, and in an alloy it also counts how the atoms share the space.", "Our own script averages the atoms' charges, and gives any maximum of the density on a bond between two like atoms of a non-metal or metalloid to those atoms.", "The remaining notes are on the crystal's structure and ground state.", "In our tests on oxides, the gap in r²SCAN with a U missed measured ones by 0.5 eV on average, and was about as often too wide as too narrow.", "r²SCAN+U can choose the wrong magnetic order, or give one to a crystal that really has none."], "caution": "The crystal's structure or ground state is in some doubt; see the notes after the results.", "structure": {"cell": {"a": 5.472, "b": 5.54, "c": 9.368, "beta": 125.65}, "sites": [["Ca", "2a", 0, 0.2072, 0], ["La", "2a", 0.4787, 0.2789, 0.4996], ["Fe", "2a", 0.2374, 0.251, 0.7507], ["V", "2a", 0.7361, 0.2498, 0.2486], ["O", "2a", 0.0558, 0.033, 0.2877], ["O", "2a", 0.4122, 0.4581, 0.2092], ["O", "2a", 0.486, 0.0302, 0.7132], ["O", "2a", 0.5791, 0.2627, 0.0114], ["O", "2a", 0.9118, 0.2327, 0.4902], ["O", "2a", 0.9905, 0.4652, 0.793]], "relaxed_in": "r²SCAN+U (U = 2.5 eV on Fe and 1 eV on V)", "starting_structure": "a calculated one from the Materials Project"}, "values": {"mean_charges_e": {"Ca": 1.61, "La": 2.16, "Fe": 1.91, "V": 2.21, "O": -1.31}, "mean_basin_volumes_Å3": {"Ca": 11.5, "La": 17.0, "Fe": 7.3, "V": 6.7, "O": 12.1}}, "ground_state": {"method": "r²SCAN+U", "program": "our DFT code", "energy_above_hull_meV_per_atom": 18, "magnetic_order": "antiferromagnetic"}, "notes_on_the_results": {"notes": ["The remaining notes are on the crystal's structure and ground state.", "One compound that might be among its lowest competing phases, Ca₃Fe₂V₃O₁₂ (structure by analogy, space group Ia-3d, with 80 atoms in its primitive cell), went uncalculated, so the energy above the hull may be too low.", "The lowest calculated mixture of competing phases rests on the fitted energy of Fe, with which that metal's compounds are usually off by 0.1 eV for each of its atoms, and seldom by over 0.3. Alloys and other metal-rich compounds of Fe are left out in r²SCAN+U, and one of them might lower the mixture."]}, "run_times": {"this_property": ["Our DFT code, r²SCAN+U single point with Bader charges (20 atoms, 200 k-points, spin-polarised): 2.5 min on 16 vCPUs (AMD EPYC)."]}}